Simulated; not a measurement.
{"property": "adsorption energy", "adsorbate": "Htfac", "adsorbate_name": "trifluoroacetylacetone (enol)", "adsorbate_formula": "C5H5F3O2", "surface": "bare monoclinic HfO₂(-111)", "series": ["Adsorption of the β-diketones on bare monoclinic HfO₂(-111), changing the end groups", "Adsorption of Htfac on bare oxides, changing the oxide", "Adsorption of Htfac on monoclinic HfO₂(-111), changing how the surface is ended"], "definition": "The energy of the slab with one adsorbate, less those of the relaxed clean slab and the free adsorbate, so that a negative one means binding. It has no zero-point, thermal or spin–orbit term.", "method": "Plane-wave PAW DFT, with a dipole correction and Gaussian smearing of 0.01 eV, extrapolated to none. r²SCAN+rVV10 relaxed the slabs at a cutoff of 570 eV with the Γ point. rev-vdW-DF2, RPBE-D3, HSE06-D3 and ωB97M-V are self-consistent single points on those structures, at 510 eV (570 for ωB97M-V). D3 is the dftd3 library's, with zero damping for RPBE and Becke–Johnson damping for HSE06. The free adsorbate is in a box, at Γ, relaxed from a conformer that the learned potential OrbMol chose. The DFT code's cutoffs are the middle of a smooth edge, and its single points have its search for lower electronic states. The slab's runs have no spin, and that with the adsorbate was tested for a magnetic state.", "slab": "The slab was cut from the bulk crystal, with 3 trilayers, of which the lowest is held. Its back is bare and relaxed. Its cell has 72 O and 36 Hf, and one adsorbate on one side, which is 0.76 per nm².", "search": "The learned potential PET-MAD with D3 and another learned potential proposed poses from 240 starts and 48 further moves. DFT took a few steps in 13 trials, and went on to relax 5. The search was for the whole molecule, and didn't look for its reactions, whose products may lie much lower. Starts were put in contact, so a barrier may lie between the gas and a structure here.", "known_errors": "Against 25 measured energies of small molecules on bare MgO, TiO₂ and ZnO, r²SCAN+rVV10 passed our check. It missed them by 0.12 eV on average (20% of their mean), always binding too strongly, and changes between like cases by 0.08 eV (23%). The other methods' errors in the energies were 9% in rev-vdW-DF2, 17% in RPBE-D3, 24% in HSE06-D3 and 19% in ωB97M-V. None of those adsorbates had F, so this case counts as unchecked. In 76 adsorptions of molecules on silicon and, less often, its oxide and nitride, mostly weak ones, the mean differences from our values corrected to CCSD(T) were 8% (0.05 eV) for r²SCAN+rVV10, 10% for rev-vdW-DF2, 12% for ωB97M-V, 15% for RPBE-D3 and 17% for HSE06-D3. In 70 random cases, two searches that were at least as thorough as this one differed by over 0.05 eV in five (by up to 1.2 eV, or about 50%), and in a sixth only one of them found a minimum with the molecule whole. So a lower structure is missed in a few per cent or more. In 25 cases, 1.3 to 2 times the area moved the energy by 0.02 eV on average (1%), and 0.19 at most. In 27 cases on nine crystalline faces, a slab half as thick again moved it by 0.01 eV on average (1%) and 0.08 at most, but on rutile TiO₂(110) the thickness moved it by up to 0.3 eV (12%).", "adsorption_energy_eV": {"r²SCAN+rVV10": -2.27, "rev-vdW-DF2": -1.77, "RPBE-D3": -1.33, "HSE06-D3": -2.3, "ωB97M-V": -2.51}, "agreement": "The 5 functionals agree on the sign. They span 1.18 eV, or 52% of r²SCAN+rVV10's value.", "lower_product_from_another_start": {"about": "So in r²SCAN+rVV10 the whole adsorbate is at best metastable. The barrier to this wasn't calculated and may be high, and other products may lie lower.", "binding": "It is split into C5H4F3O2 (bonded to the surface's Hf) and H (bonded to the surface's O). Within the adsorbate 1 O–H bond opened.", "energy_from_the_same_zero_eV": {"r²SCAN+rVV10": -3.08, "rev-vdW-DF2": -2.54, "RPBE-D3": -2.21, "HSE06-D3": -2.97, "ωB97M-V": -3.24}}, "log10_of_the_desorption_rate_per_s": {"about": "Only an estimate, which takes the binding energy for the barrier. Its prefactor of 1e16 per second is assumed, and could be off by two or three powers of ten. Each 0.1 eV of error in the energy is about another, and r²SCAN+rVV10 mostly binds too strongly, so the true rate is probably higher, and may lie outside the range. A reaction may come first.", "150 °C": {"r²SCAN+rVV10": -11, "range_over_the_functionals": [-14, 0]}, "300 °C": {"r²SCAN+rVV10": -4, "range_over_the_functionals": [-6, 4]}}, "in_r²SCAN+rVV10": {"geometry": {"about": "A bond here is a distance within 0.4 Å of the sum of two covalent radii, or 0.3 Å with H.", "binding": "2 of its O are each bonded to 1 Hf of the surface; 1 of its C is bonded to 1 O of the surface.", "bonds_to_the_surface": {"adsorbate O (which had bonds to 1 C) to surface Hf (which had bonds to 6 O)": {"ang": [2.04], "bond_index_ICOBI": [0.68]}, "adsorbate O (which had bonds to 1 C and 1 H) to surface Hf (which had bonds to 6 O)": {"ang": [2.33], "bond_index_ICOBI": [0.32]}, "adsorbate C (which had bonds to 2 C and 1 O) to surface O (which had bonds to 2 Hf)": {"ang": [1.37], "bond_index_ICOBI": [0.99]}}, "height_of_its_lowest_O_over_the_outermost_O_ang": 0.71, "its_most_changed_bonds_free_and_adsorbed_ang": {"C–O": [[1.307, 1.494], [1.247, 1.31]], "C–C": [[1.361, 1.484], [1.441, 1.36], [1.515, 1.554], [1.497, 1.498]], "O–H": [[1.032, 0.965]]}, "largest_move_in_the_slab_but_for_H_ang": {"O": 0.38}, "shortest_distance_to_its_periodic_images_ang": 6.47}, "parts_of_the_energy_eV": {"straining_the_slab": 1.77, "straining_the_adsorbate": 3.53, "between_its_periodic_images_without_the_slab": 0.01, "joining_the_two_in_those_shapes": -7.58}, "rVV10's_term_within_the_whole_eV": -0.61, "bader_charges_e": {"net_on_the_adsorbate's_atoms": -0.17, "at_its_closest_bonds_before_and_after": {"adsorbate O (which had bonds to 1 C)": [-1.18, -1.3], "adsorbate O (which had bonds to 1 C and 1 H)": [-1.17, -1.12], "surface Hf (which had bonds to 6 O)": [2.69, 2.73], "adsorbate C (which had bonds to 2 C and 1 O)": [0.7, 1.03]}}, "dipole_of_the_free_adsorbate_debye": 3.36, "shift_of_the_vacuum_level_on_adsorption_eV": -0.3, "other_relaxed_structures": [{"binding": "2 of its O are each bonded to 1 Hf of the surface; 1 of its C is bonded to 1 O of the surface; 1 of its C is bonded to 1 Hf of the surface. Within the adsorbate 1 O–H bond opened and 1 O–H bond formed.", "closest_bonds": ["adsorbate O (which had bonds to 1 C) to surface Hf (which had bonds to 6 O), 2.23 Å", "adsorbate O (which had bonds to 1 C and 1 H) to surface Hf (which had bonds to 6 O), 2.27 Å"], "energy_from_the_same_zero_eV": -2.21}, {"binding": "2 of its O are each bonded to 1 Hf of the surface; 1 of its C is bonded to 1 O of the surface; 1 of its F is bonded to 1 Hf of the surface.", "closest_bonds": ["adsorbate O (which had bonds to 1 C) to surface Hf (which had bonds to 6 O), 2.12 Å", "adsorbate O (which had bonds to 1 C and 1 H) to surface Hf (which had bonds to 6 O), 2.33 Å"], "energy_from_the_same_zero_eV": -2.17}], "structure": {"about": "In Å, from the slab's nearest atom, with z along the outward normal.", "cell_ang": [[11.87, 0.0, 0.0], [-4.945, 11.033, 0.0], [0.0, 0.0, 30.0]], "adsorbate": ["C 2.55 2.74 2.59", "C 1.47 2.13 1.75", "O 1.14 2.83 0.69", "C 0.89 0.95 2.09", "C -0.16 0.21 1.35", "O -1.49 0.89 1.34", "C -0.40 -1.15 2.06", "F -1.44 -1.83 1.55", "F 0.69 -1.92 1.93", "F -0.64 -0.99 3.36", "H 2.26 3.76 2.86", "H 2.74 2.16 3.50", "H 3.46 2.80 2.00", "H 1.23 0.48 3.01", "H -1.42 1.72 1.82"], "nearest_atoms_of_the_slab": ["O 0.00 0.00 0.00", "Hf 1.46 3.00 -1.31", "Hf -1.81 0.87 -0.96", "O -0.56 2.42 -1.33", "O 3.52 2.56 -0.69", "O -2.91 -1.05 -0.62", "O 0.31 4.80 -1.21", "O -2.88 2.74 -0.46", "O -0.25 -2.52 -1.11", "Hf -2.30 -3.10 -1.19", "O 1.90 1.02 -1.96", "O 2.77 -1.00 -0.51", "Hf 1.01 -0.96 -1.61", "O 6.08 3.64 -0.03", "Hf 4.55 4.49 -0.96", "O 2.67 4.56 -2.13", "Hf -1.67 4.24 -1.26", "O -0.79 -0.09 -2.45"]}}, "orbital_levels_from_the_vacuum_eV": {"about": "A thin slab's edges differ from a thick crystal's, and may be those of either face. An empty level within 1.2 eV of the vacuum is left out.", "r²SCAN+rVV10": {"clean_slab_over_the_whole_zone": {"highest_filled": -6.84, "lowest_empty": -2.36}, "free_adsorbate": {"highest_filled": -6.91, "lowest_empty": -2.94}, "clean_slab_on_the_mesh": {"highest_filled": -6.86, "lowest_empty": -2.3}, "with_the_adsorbate_on_the_mesh": {"highest_filled": -5.95, "lowest_empty": -2.02, "shares_of_those_on_the_adsorbate": [0.9, 0.01]}}, "HSE06": {"clean_slab_over_the_whole_zone": {"highest_filled": -7.52, "lowest_empty": -1.91}, "free_adsorbate": {"highest_filled": -7.47, "lowest_empty": -2.59}, "with_the_adsorbate_on_the_mesh": {"highest_filled": -6.45, "lowest_empty": -1.59, "shares_of_those_on_the_adsorbate": [0.92, 0.01]}}}, "runs_below": "They are those on the slab with its adsorbate, and any that ran out of memory. The references' had like inputs, and are left out with their warnings. The first steps were stopped after six on purpose, which the DFT code can call a failure.", "run_times": ["relaxations with a learned potential, and not DFT (123 atoms): 70 s on one shared H100.", "search for poses with the learned potential PET-MAD-S 1.6.0 and D3 (123 atoms): 1,974 s on 16 vCPUs (AMD EPYC).", "r²SCAN+rVV10 first steps from several poses in the DFT code, 4 runs (123 atoms): 225 to 877 s each on 8 vCPUs (AMD EPYC, Intel Xeon).", "r²SCAN+rVV10 relaxation, 5 runs (123 atoms): 157 to 841 s each on 8 vCPUs (AMD EPYC, Intel Xeon).", "run in the DFT code that needed more memory, 5 runs: 296 to 1,724 s each on 8 vCPUs (AMD EPYC, Intel Xeon).", "r²SCAN+rVV10 single point, 3 runs (123 atoms): 258 to 322 s each on 16 vCPUs (AMD EPYC).", "r²SCAN+rVV10 single point (123 atoms): 1,106 s on 8 vCPUs (Intel Xeon).", "rev-vdW-DF2 and RPBE single points, 2 runs (123 atoms): 87 to 155 s each on 8 vCPUs (Intel Xeon).", "HSE06 single point, 2 runs (123 atoms): 1,053 to 2,024 s each on 8 vCPUs (Intel Xeon).", "ωB97M-V single point, 2 runs (123 atoms): 1,452 to 2,717 s each on 16 vCPUs (AMD EPYC, Intel Xeon)."]}